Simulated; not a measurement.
{"formula": "Al2VCl8", "space_group": "C2/c", "property": "lattice thermal conductivity", "of": {"temperature_K": 600}, "method": {"name": "the phonons' Boltzmann equation with three-phonon, four-phonon and isotope scattering but none by spins, and wave-like tunnelling between branches, on forces from r²SCAN+U+rVV10", "program": "The DFT code, phono3py 4.13 and FourPhonon 1.3, with our own scripts for the force constants", "known_error": "Our test against measurement left out runs that failed such a check."}, "notes": ["The crystal is taken as perfectly ordered, and any mixing of its elements on one kind of site, as in a solid solution, would usually lower the conductivity, and greatly if their masses differ widely.", "The forces are those of the antiferromagnetic state that was calculated, at 0 K. Heat that the spins carry is left out, and so is their scattering of phonons. That scattering would lower the lattice's part, above all where the spins are disordered. In our test at 300 K, MnF₂, MnO and MnTe, and NiO and Fe₂O₃ with a U, came out at 0.7 to 1.4 times their measured conductivities, but Cr₂O₃ at 3.4 times.", "An element's sites are numbered in the order in which the structure lists them.", "Wavevectors q are in the reciprocal axes of the conventional cell.", "The remaining notes are on the crystal's structure and ground state.", "In our tests on five chlorides and bromides, the gap in r²SCAN with a U was up to 1.5 eV too narrow.", "r²SCAN+U+rVV10 can choose the wrong magnetic order, or give one to a crystal that really has none."], "caution": "Some of these results are doubtful; see the notes after them.", "structure": {"cell": {"a": 16.888, "b": 7.51, "c": 11.634, "beta": 131.62}, "sites": [["Al", "8f", 0.0897, 0.2549, 0.0351], ["V", "4e", 0, 1.0091, 0.25], ["Cl", "8f", 0.0703, 0.2282, 0.6873], ["Cl", "8f", 0.0884, 0.251, 0.2203], ["Cl", "8f", 0.1598, 0.015, 0.03], ["Cl", "8f", 0.164, 0.4888, 0.0511]], "relaxed_in": "r²SCAN+U+rVV10 (U = 1 eV on V)", "starting_structure": "a calculated one from the Materials Project"}, "values": {"conductivity_W_per_m_K": null}, "ground_state": {"method": "r²SCAN+U+rVV10", "program": "dft", "energy_above_hull_meV_per_atom": 24, "magnetic_order": "antiferromagnetic", "kind_of_order_is_decided_in_this_method": false}, "notes_on_the_results": {"notes": ["The conductivity isn't settled, since much of the heat would pass by tunnelling between modes, which this method overestimates in a crystal of weakly bound layers, chains or molecules.", "The solution itself came to 0.51 W/(m K), as a mean over directions. That and the figures below may be far off, and count as no values. The force constants were fitted to the forces in 70 randomly displaced supercells, with Born charges found by perturbation theory with PBEsol+U, on the crystal as relaxed in that, with a U of 2.4 eV on V.", "By direction, the solution came to 0.55 W/(m K) along a, 0.34 along b and 0.92 along c, and its principal values are 0.26, 0.34 and 0.92. The lowest lies along the normal to b and c. The lowest isn't settled, since much of it is tunnelling between modes, which this method overestimates across weakly bound layers or chains. The middle principal value, 0.34, may be too high, since 53% of it is tunnelling between modes, which this method overestimates across weakly bound chains or molecules.", "The heat capacity is 1.60 MJ/(m³ K). In displacements as large as classical thermal motion's, the cubic forces are 28% of the harmonic ones. The strongest bonds set that figure, which says little of a loosely held atom. Over all the modes, most of which carry little heat, the phonons' widths are on average 7.2% of their frequencies, and would be 3.9% without four-phonon scattering. Four-phonon collisions make 30% of the scattering of those that carry the heat.", "Half of the heat is carried by phonons below 32 cm⁻¹, and nine tenths below 188, in a spectrum that reaches 573 and whose widest gap runs from 347 to 439. Half is carried by free paths of over 4.2 nm, in modes that hold 1.1% of the heat capacity. Half is carried by phonons that are faster than 1.8 km/s, and half by those that live longer than 2.2 ps. These medians follow whichever modes still carry the heat, so more scattering can raise them.", "By frequency, in steps of 50 cm⁻¹ from zero, the shares of the heat are 68, 13, 6, 2, 3, 1, 0, 0, 0 and 4%, with 2% above 500. By branch, counted from the lowest at each wavevector, the first 6 carry 18, 19, 26, 4, 8 and 1%, and the other 60 together 24%.", "These are the 8 modes with the largest shares of the heat on this mesh of 270 wavevectors, each with its number of equivalent wavevectors, its frequency, speed and lifetime, and their joint share: branch 3 at q = (1/3, 0, −1/5), ×2, 27 cm⁻¹, 4.0 km/s, 6.4 ps, 3.9%; branch 3 at q = (0, 0, 1/5), ×2, 26 cm⁻¹, 3.6 km/s, 6.3 ps, 3.4%; branch 3 at q = (1/3, 1/9, −1/5), ×4, 31 cm⁻¹, 3.7 km/s, 3.7 ps, 3.0%; branch 3 at q = (0, 1/9, 1/5), ×4, 29 cm⁻¹, 3.4 km/s, 3.8 ps, 2.9%; branch 1 at q = (1/3, 1/9, −1/5), ×4, 13 cm⁻¹, 1.9 km/s, 9.2 ps, 1.9%; branch 3 at q = (0, 1/9, 0), ×2, 12 cm⁻¹, 2.3 km/s, 14 ps, 1.8%; branch 1 at q = (0, 1/9, 1/5), ×4, 16 cm⁻¹, 2.0 km/s, 5.7 ps, 1.4%; branch 2 at q = (0, 1/9, 0), ×2, 11 cm⁻¹, 2.2 km/s, 12 ps, 1.4%. The modes nearest Γ also stand for the longer waves that the mesh misses, so their shares, and those of the lowest frequencies, depend on the mesh. The four-phonon rates are sampled at random, so the lifetime and share of a mode that is scattered mostly that way can be far off.", "It would be 30% higher without four-phonon scattering, the same with one isotope of each element, and the same by relaxation times, which treat every collision as resisting the flow. Tunnelling between modes gives 43% of it, or 0.22 W/(m K), which is left out of the shares of the heat above. Our own correction for the longest sound waves, which phono3py's mesh samples poorly, gives 8% of the conductivity. In grains of 100 nm, whose walls scatter every phonon, it is 0.49 W/(m K), or 96% as much. That includes 0.22 W/(m K) of tunnelling, which was calculated again with the walls' scattering added to the modes' widths. Of the heat in those grains, tunnelling aside, half is carried below 36 cm⁻¹ and nine tenths below 212, and the lowest three branches carry 61%. Tunnelling isn't calculated again for the mean values without four-phonon scattering and with one isotope of each element, but is held at 0.22 W/(m K).", "By the fitted force constants, the lowest optical mode at Γ is 54 cm⁻¹, with 80% of its kinetic energy on Cl (31% on Cl3 and 29% on Cl4) and 17% on V; and the lowest mode of the waves that double the cell, at the zone-boundary point q = (1, 0, 0), is 23 cm⁻¹, moving the atoms mostly along b, with 73% of its kinetic energy on Cl (20% on Cl3 and 19% on Cl4), 14% on Al and 13% on V. Under 40 cm⁻¹ the fit can be off by tens of cm⁻¹, and can hide a weak instability. A mode can be low because its atoms are heavy, so these shares needn't show which atom is held most loosely.", "At 600 K its phonons are strongly damped. Heat then also shifts their frequencies, which is left out, and can change the value by a third or more.", "A separate calculation of its harmonic spectrum, by frozen waves, found no imaginary mode at its own wavevectors.", "The remaining notes are on the crystal's structure and ground state.", "The magnetic order is undecided, since the lowest states are too close to rank with confidence.", "The gap depends on the order: in r²SCAN+U+rVV10 and on the same k-points, another state, with a net moment of 3.0 μB per formula unit, has a gap that is 0.07 eV narrower."]}, "run_times": {"this_property": ["Drawing of randomly displaced supercells: 2 s on 4 vCPUs (Intel Xeon).", "r²SCAN+U+rVV10 single point, 74 runs (spin-polarised): from 12 s (88 atoms, 2 k-points) to 54 s (110 atoms, 4 k-points) on 16 vCPUs (AMD EPYC), summing to 32 min.", "PBEsol+U single point (22 atoms, 18 k-points, spin-polarised): 24 s on 4 vCPUs (AMD EPYC).", "PBEsol+U relaxation, 3 runs (22 atoms, spin-polarised): from 14 s (18 k-points, 2 steps) to 30 s (18 k-points, 9 steps) on 16 vCPUs (AMD EPYC), summing to 73 s.", "PBEsol+U single point with band energies, 2 runs (22 atoms, 72 k-points, spin-polarised): 46 s (bands at 38 k-points) and 62 s (bands at 60 k-points) on 16 vCPUs.", "PBEsol+U DFPT permittivity and Born charges with their ground state (22 atoms, 18 k-points, further k-points of its own for the field's response, spin-polarised): 50 s on 16 vCPUs (AMD EPYC).", "phono3py and FourPhonon, phonon Boltzmann transport with three-phonon scattering and randomly sampled four-phonon processes, after a fit of force constants to given forces (22 atoms, 270 three-phonon q-points): 6.0 min on 16 vCPUs (AMD EPYC).", "Together these used 11 vCPU-hours."]}}